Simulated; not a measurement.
{"formula": "C8H10ClNO3", "space_group": "P-1", "property": "effective masses", "method": {"name": "r²SCAN+rVV10 without spin–orbit coupling or phonons, as the bare bands' conductivity masses, averaged over each edge's carriers at 300 K", "program": "The DFT code and BoltzTraP2 26.3.1"}, "notes": ["A carrier's mass is the harmonic mean over directions.", "The distance to the next band is the least at one k-point, among the states within 0.1 eV of the edge.", "A density-of-states mass gives the effective density of states at 300 K, and can lie under the conductivity mass where a band isn't parabolic.", "Values are capped at 50 mₑ. A heavier mass is only rough, and the interpolation's noise can make it far too light.", "Coordinates of k are in the reciprocal axes of the conventional cell.", "The remaining notes are on the crystal's structure and ground state.", "In a crystal of molecules, the gap in r²SCAN+rVV10 was typically 35 to 45% narrower than by G₀W₀ in our tests."], "caution": "Some of these results are doubtful; see the notes after them.", "structure": {"cell": {"a": 6.503, "b": 7.968, "c": 9.609, "alpha": 70.55, "beta": 75.28, "gamma": 69.31}, "sites": [["C", "2i", 0.2215, 0.4115, 0.3656], ["C", "2i", 0.2322, 0.6928, 0.9701], ["C", "2i", 0.2278, 0.2357, 0.4569], ["C", "2i", 0.2312, 0.8824, 0.8798], ["C", "2i", 0.227, 0.4502, 0.2119], ["C", "2i", 0.2224, 0.6373, 0.1189], ["C", "2i", 0.2395, 0.3054, 0.1548], ["C", "2i", 0.2456, 0.1323, 0.2508], ["H", "2i", 0.2113, 0.5193, 0.4143], ["H", "2i", 0.2418, 0.6008, 0.9055], ["H", "2i", 0.2233, 0.1967, 0.5764], ["H", "2i", 0.2126, 0.7356, 0.1776], ["H", "2i", 0.2462, 0.9666, 0.4645], ["H", "2i", 0.2473, 0.3257, 0.0365], ["H", "2i", 0.2574, 0.0144, 0.2141], ["H", "2i", 0.2658, 0.1101, 0.8806], ["H", "2i", 0.2858, 0.6455, 0.5879], ["H", "2i", 0.4093, 0.6955, 0.4246], ["O", "2i", 0.2143, 0.935, 0.7472], ["O", "2i", 0.2543, 0.9892, 0.9526], ["O", "2i", 0.2734, 0.739, 0.4921], ["N", "2i", 0.2399, 0.1016, 0.3978], ["Cl", "2i", 0.3307, 0.3565, 0.7513]], "relaxed_in": "r²SCAN+rVV10", "starting_structure": "a measured one from the Crystallography Open Database"}, "values": {"electron_mass_mₑ": 6.6, "electron_masses_by_direction_mₑ": {"at 22° from [101]": 4.5, "at 9° from [11−1]": 6.6, "at 15° from [1−1−1]": 12}, "electron_density_of_states_mass_mₑ": 7.3, "effective_density_of_conduction_states_at_300_K_per_cm3": 4.9e+20, "conduction_bottom_at": "near k = (0.55, 0.32, 0.13)", "distance_to_the_next_conduction_band_eV": 0.12, "hole_mass_mₑ": 31, "hole_masses_by_direction_mₑ": {"at 16° from a": 18, "at 17° from [1−1−1]": 40, "at 2° from [01−1]": "over 50"}, "hole_density_of_states_mass_mₑ": 20, "effective_density_of_valence_states_at_300_K_per_cm3": 2.2e+21, "valence_top_at": "zone-boundary point k = (0, 0.5, 0.5)", "distance_to_the_next_valence_band_eV": 0.0}, "ground_state": {"method": "r²SCAN+rVV10", "program": "dft", "energy_above_hull_meV_per_atom": 193, "magnetic_order": "none"}, "notes_on_the_results": {"notes": ["Holes, whose edge lies at the zone-boundary point k = (0, 0.5, 0.5): 17.5 mₑ at 16° from a, 39.7 at 17° from [1−1−1] and 64 at 2° from [01−1], with a harmonic mean of 30.6. Their density-of-states mass, with all bands and valleys, is 19.7 mₑ. At the edge's own wavevector, the next band lies 0.03 eV lower. Among the states within 0.1 eV of the edge, that vertical distance falls to zero.", "HSE06 puts the valence top near k = (0.21, 0.09, 0.48), so the holes' masses may differ from these.", "The remaining notes are on the crystal's structure and ground state.", "Its volume ends 6% smaller than in the measured structure from which it began. The calculation leaves out thermal and zero-point expansion."], "on_the_method": {"known_error": "We have no test on crystals of molecules or on bands as narrow as its electrons' and holes', whose masses depend strongly on the functional, and whose real carriers often hop as small polarons."}}, "run_times": {"this_property": ["r²SCAN+rVV10 single point with band energies, 5 runs (46 atoms, 24 k-points): from 10 s (bands at 2 k-points) to 36 s (bands at 320 k-points) on 16 vCPUs (AMD EPYC), summing to 2.0 min.", "BoltzTraP2, band interpolation and Boltzmann transport (46 atoms, 11 bands, 326 irreducible k-points): 6 s on 4 vCPUs (AMD EPYC).", "Together these used 32 vCPU-minutes."]}}